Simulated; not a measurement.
{"step": "Rh(acac)(cod)* → Rh(acac)* + cod*", "covered_by": "CO*, 13 in the cell, or 7.3 a nm²", "abbreviations": {"acac": "acetylacetonate, C5H7O2", "cod": "1,5-cyclooctadiene, C8H12"}, "face": "Rh(211)", "about": "Part of a network of reactions for the thermal atomic layer deposition of Rh on itself. The slab was cut from the crystal at rev-vdW-DF2's lattice (a = 3.811 Å), and is 8.4 Å thick, with its lowest 50% of atoms held. It has (111) terraces three atoms wide, between (100) steps. In rev-vdW-DF2's tests of this slab with Cl, CO and an adatom, a finer k-mesh than the energies' moved an energy of adsorption by up to 0.02 eV (1.3%), a wider cell (where the site was the same) by 0.006 eV (0.4%), and more held layers by 0.03 eV (1.7%), where the percentages are of those energies' mean size. The clean slab has no moment in rev-vdW-DF2, but r²SCAN+rVV10 has a magnetic state that is 2 meV an atom lower, which isn't used.", "method": "Plane-wave PAW DFT in our DFT code. rev-vdW-DF2 made the structures and vibrations, from starts that learned potentials proposed, and r²SCAN+rVV10, optB88-vdW and RPBE are single points on those structures. optB88-vdW is close kin to rev-vdW-DF2, so their agreement shows little. RPBE has no dispersion, so it binds large fragments too weakly, to the slab and to each other. A star marks what is adsorbed. Energies are electronic, with no zero-point energy unless they say so. PET-MAD ran with D3 dispersion. The slab is Rh120, with its lowest 60 atoms held, in a cell of 1.78 nm² by 27.5 Å, with a dipole correction. Its k-mesh is 2×2 shifted for structures and 2×2 shifted for energies, which are extrapolated from a Gaussian smearing of 0.2 eV. Each energy had a search for lower electronic states. rev-vdW-DF2's also tested for a magnet, and the other methods have spin only where it found one. In a bond or a structure the slab's atoms are marked (s) and the layer's (l), and z is from the slab's highest atom under the layer alone. Atoms count as bonded within 1.22 times the sum of their covalent radii plus 0.1 Å, and hollows of different stacking aren't told apart. Wavenumbers are with the slab held still, so by the reduced mass the stretch of a bond to one of its atoms is too low, by up to about half where that atom is much the lighter. The layer is held still too, so the stretch of a heavy atom's bond to one of its light atoms can be several times too low. The layer's copies are spectators, and whatever the equation names is added to them. Every structure has that same count, which stay whole on the slab but are arranged anew, and its energy is taken against the layer alone, as its own search arranged it, which needn't be the lowest way. What is added can squeeze the spectators into the rest of a small cell, which can cost more than on a wide face at this coverage. Only a metal atom that is added, bare or in a complex, may bond to spectators, and not if one of its ligands is their like. Any other bond to one counts as another species, and so as another step. Whether such a layer would form, or last at a process's temperature, isn't tested here. Each reactant and product is at its lowest found, in a cell of its own with the whole layer. But Rh(acac)(cod)* was sought by landing the free molecule, so a lower form may lie behind a barrier. A path may pass through such a form, and the values still count from the given one.", "the_layer_alone_in_rev-vdW-DF2": {"copies_by_their_bonds": {"C to 2 Rh": 9, "C to 3 Rh": 4}}, "search": "The learned potential PET-MAD began 64 scans, tried tops in 176 further arrangements of the spectators, and refined the lowest. A further search put DFT's top on the clean face among the spectators. DFT tried only the lowest few paths, and a lower one may exist. Moves between sites, of the spectators too, are taken to be faster than the step.", "known_errors": ["Against 15 barriers of small molecules on Ru, Rh, Ir and NiAl, derived from measurements (three are those of functionals that match molecular beams, one of them RPBE), the mean absolute error was 0.41 eV (46% of the mean size) in rev-vdW-DF2, 0.50 (55%) in r²SCAN+rVV10, 0.35 (39%) in optB88-vdW and 0.16 (18%) in RPBE. On average rev-vdW-DF2 put the 7 from the gas 0.56 eV (77%) too low, the 5 splittings on the surface 0.29 eV (31%) too low and the 3 recombinations 0.28 eV (22%) too high. In rev-vdW-DF2, 29 differences between them of over 0.2 eV (0.87 on average) were 58% off, and 86% had the right sign. So rev-vdW-DF2 missed our pass mark (0.2 eV and 25%, with differences under 50% off and 85% right in sign). RPBE met it. Trends between faces are barely tested. No measured case had a halogen, a precursor or a large ligand, or was on Mo or a silicide.", "In all 26 whole reactions that were checked against tabulated enthalpies (of metal halides, carbonyls and RuO₄), all four methods put the way from the gaseous precursor to the film too far uphill, by a mean 1.6 to 1.9 eV a molecule (47% to 57% of the mean size). Their spread doesn't show this error, and how it's shared among the steps is unknown.", "That check is of clean faces. Among spectators only two values were checked, water's binding among O on Ru and CO's barrier to burning among O on Rh (with 0.44 of a layer, against the measured 0.5), and the mean absolute error was 0.18 eV (20% of the mean size) in rev-vdW-DF2, 0.33 (37%) in r²SCAN+rVV10, 0.18 (21%) in optB88-vdW and 0.27 (30%) in RPBE. These are too few for a pass.", "A lower arrangement may exist. A fragment that is no step's reactant has seldom had such a start.", "Of 161 random states and tops on covered faces, a search twice as long from another seed found one lower by over 0.1 eV for 29 (18%), by 1.12 eV at most, and only a higher one for 25. It found one for 1 of the 2 that had none.", "In 14 random cases with no spin in the narrower cells, VASP's r²SCAN+rVV10 gave the saddles' heights over their two ends within 0.008 eV of this program's on average (1.0% of their mean size), and 0.04 eV at worst."], "outcome": "The top is a saddle that was converged on DFT's forces, with a negative curvature along its mode. DFT relaxations from its two sides gave the structures before and after it. Those could stop at 0.05 eV/Å, so either may be a shelf and no true minimum. It's the highest point of a path of several stages, not all of which DFT followed.", "top_above_the_reactants_eV": {"covered": {"rev-vdW-DF2": 2.8, "r²SCAN+rVV10": 2.7, "optB88-vdW": 2.85, "RPBE": 3.63, "range": "0.93 eV, 31% of their mean size (0.15 eV without RPBE)"}, "clean": {"rev-vdW-DF2": 0.58, "r²SCAN+rVV10": 0.65, "optB88-vdW": 0.45, "RPBE": 0.35}}, "top_above_the_free_molecule_eV": {"covered": {"rev-vdW-DF2": 0.77, "r²SCAN+rVV10": 0.03, "optB88-vdW": 0.63, "RPBE": 5.72, "range": "5.69 eV, 318% of their mean size (0.74 eV without RPBE)", "signs": "too near zero to tell"}, "clean": {"rev-vdW-DF2": -2.93, "r²SCAN+rVV10": -3.6, "optB88-vdW": -3.0, "RPBE": 0.19}}, "rise_of_the_top_from_the_clean_face_eV": {"rev-vdW-DF2": 3.7, "r²SCAN+rVV10": 3.63, "optB88-vdW": 3.63, "RPBE": 5.53, "range": "1.90 eV, 46% of their mean size (0.07 eV without RPBE)", "signs": "agree"}, "entrance": "PET-MAD pressed the molecule through the layer onto the slab and lifted it off in several ways, and DFT relaxed only the highest point of the lowest one or two, with the height of its centre held and springs that keep its bonds from stretching far, which can raise it. A point whose layer then moved by over 0.8 Å is passed over, so the easiest way in may be lower. It lay 5.0 Å from the slab, and at -0.68 eV against the free molecule in rev-vdW-DF2. So no clear barrier over the gas was seen, but the potential may hide one further in. The layer moved by up to 0.4 Å in that relaxation, so a point further in may lie higher.", "rates": {"about": "By transition-state theory, at kT/h over the highest in free energy of the top and the two sides, with no tunnelling, diffusion or count of equivalent paths. Where two fragments meet, a constant is per site, and is to be multiplied by both coverages. The adsorbate's atoms vibrate harmonically on a rigid slab, with imaginary modes and those under 50 cm⁻¹ raised to that, which understates the entropy of what is loosely bound. They leave out the layer's own vibrations and the entropy of its arrangements. The products apart have no energy here, so no rise to them is counted.", "°C": [200, 300, 400], "forward": {"rev-vdW-DF2_zero_point_change_to_the_top_eV": -0.09, "rev-vdW-DF2_prefactor_over_the_top_at_300_°C_per_s": "5.0e+12", "log10_rate_constant_per_s": {"rev-vdW-DF2": [-16.3, -11.2, -7.6], "r²SCAN+rVV10": [-15.2, -10.3, -6.8], "optB88-vdW": [-16.8, -11.6, -7.9], "RPBE": [-25.1, -18.5, -13.8], "range": [9.9, 8.2, 7.0], "range_without_RPBE": [1.6, 1.3, 1.1]}}, "from_the_gas": {"about": "Of an ideal gas that is trapped at every collision, and then either leaves or takes this step, on 15 sites a nm². It assumes a free way to where the path begins, which may be a ready hole in the layer, so the real chance may be orders of magnitude lower.", "collisions_per_site_and_s_at_10_Pa": [4600.0, 4200.0, 3800.0], "log10_chance_per_collision_if_the_way_in_is_free": {"rev-vdW-DF2": [-14.9, -13.5, -12.4], "r²SCAN+rVV10": [-7.1, -7.0, -6.9], "optB88-vdW": [-13.5, -12.3, -11.4], "RPBE": [-67.7, -57.0, -49.5], "range": [60.6, 50.0, 42.6], "range_without_RPBE": [7.8, 6.5, 5.5]}}}, "in_rev-vdW-DF2": {"apart": {"Rh(acac)(cod)*": "Rh to 3 Rh; O to 1 Rh (×2); C to 1 Rh (×2)"}, "along_the_path": {"before": {"eV_against_the_top_on_the_structures_mesh": -0.42, "parting_Rh1–C16_Å": 2.16, "bonded": "Rh to 3 Rh; C to 1 Rh (×4); O to 1 Rh"}, "top": {"eV_against_the_top_on_the_structures_mesh": 0.0, "parting_Rh1–C16_Å": 2.47, "bonded": "Rh to 3 Rh; C to 1 Rh (×4); O to 1 Rh"}, "after": {"eV_against_the_top_on_the_structures_mesh": -0.55, "parting_Rh1–C16_Å": 2.98, "bonded": "Rh to 3 Rh; C to 1 Rh (×4); O to 1 Rh; Rh to a spectator's O"}}, "at_the_top": {"bonds_to_the_slab_Å": {"Rh1–Rh(s)": [2.54, 2.6, 2.88], "C6–Rh(s)": [2.4], "O7–Rh(s)": [2.08], "C8–Rh(s)": [2.23], "C26–Rh(s)": [2.13], "C28–Rh(s)": [2.19]}, "own_bonds_Å": {"C2–C6": 1.49, "Rh1–O7": 2.09, "C6–O7": 1.35, "C6–C8": 1.43, "C8–C10": 1.47, "C10–C11": 1.5, "Rh1–O15": 2.11, "C10–O15": 1.26, "Rh1–C16": 2.47, "C16–C18": 1.37, "C18–C20": 1.49, "C20–C23": 1.52, "C23–C26": 1.51, "C26–C28": 1.46, "C28–C30": 1.52, "C16–C33": 1.5, "C30–C33": 1.53}, "bader_charge_e": 0.57, "bader_charges_e": {"Rh1": 0.6, "C2": 0.03, "C6": 0.52, "O7": -0.98, "C8": -0.11, "C10": 0.83, "C11": -0.0, "O15": -1.05, "C16": -0.08, "C18": -0.05, "C20": 0.01, "C23": 0.04, "C26": -0.11, "C28": -0.1, "C30": 0.04, "C33": 0.06}, "work_function_eV": {"the_layer_alone": 6.81, "with_it": 5.22}, "wavenumbers_cm-1": "58i 69 81 91 98 107 114 116 122 129 138 156 159 175 200 220 233 236 247 259 267 289 295 309 312 371 390 429 451 489 528 564 601 625 662 662 686 754 763 800 817 821 850 866 867 915 919 944 965 982 983 992 998 1008 1024 1043 1115 1118 1136 1157 1176 1192 1205 1230 1245 1264 1287 1301 1323 1331 1335 1337 1352 1361 1370 1378 1397 1407 1409 1414 1417 1421 1427 1450 1516 1556 2584 2870 2876 2904 2923 2925 2941 2943 2962 2970 2993 3018 3026 3037 3041 3058 3089 3095 3150", "to_the_nearest_spectators_Å": ["H14–O(l) 2.15", "H31–O(l) 2.18", "H27–O(l) 2.28"], "structure_Å": "Rh1 0.00 0.00 1.50; C2 2.84 3.12 2.67; H3 2.84 2.82 3.73; H4 2.89 4.21 2.62; H5 3.72 2.67 2.21; C6 1.58 2.60 2.06; O7 1.62 1.26 1.88; C8 0.36 3.34 2.12; H9 0.48 4.35 2.52; C10 -0.86 2.69 2.60; C11 -1.79 3.53 3.42; H12 -1.29 3.76 4.38; H13 -2.72 2.98 3.63; H14 -2.01 4.48 2.92; O15 -1.13 1.47 2.51; C16 0.19 -1.34 3.56; H17 -0.48 -0.59 4.00; C18 -0.43 -2.34 2.87; H19 -1.50 -2.21 2.72; C20 0.02 -3.68 2.41; H21 -0.16 -3.74 1.29; H22 -0.73 -4.39 2.80; C23 1.41 -4.25 2.71; H24 1.61 -4.17 3.79; H25 1.37 -5.33 2.50; C26 2.58 -3.66 1.96; H27 3.50 -4.28 2.06; C28 2.89 -2.24 1.97; H29 3.90 -2.07 1.57; C30 2.75 -1.33 3.19; H31 2.86 -0.29 2.86; H32 3.68 -1.54 3.76; C33 1.57 -1.42 4.15; H34 1.69 -0.59 4.87; H35 1.64 -2.34 4.76; Rh(s) -0.25 -0.64 -0.94; Rh(s) 2.00 -1.54 0.10; Rh(s) 1.61 1.14 -0.19; Rh(s) 1.00 3.70 0.01; Rh(s) 2.62 -4.12 -0.12; O(l) -2.74 5.85 1.43; O(l) 4.10 0.24 1.15; O(l) 5.58 -3.61 1.43"}}, "notes": ["The two faces' tops are bound in unlike ways, so their difference includes a change of path.", "In RPBE the reactant lies above the free molecule at this structure, so barriers and rates from that state mean little there."], "run_times": ["a search for a fragment's layers with the learned potential PET-MAD (192 atoms): 8,826 s on 16 vCPUs (AMD EPYC).", "anneals by molecular dynamics, and relaxations with a learned potential, and not DFT (146 atoms): 90 s on one shared H100.", "relaxations with a learned potential, and not DFT (146 atoms): 2 s on one shared H100.", "rev-vdW-DF2 relaxation of a slab in our DFT code, 4 runs (146 atoms): 480 to 1,630 s each on 16 vCPUs (AMD EPYC, Intel Xeon).", "rev-vdW-DF2 single point on a slab in our DFT code, with a search for lower electronic states, 4 runs (146 to 181 atoms): 110 to 973 s each on 16 vCPUs (AMD EPYC, Intel Xeon).", "a search for a fragment's poses with the learned potential PET-MAD (155 atoms): 2,779 s on 16 vCPUs (AMD EPYC).", "a search for a step's saddles with the learned potential PET-MAD, 3 runs (155 to 181 atoms): 1,642 to 10,284 s each on 16 vCPUs (AMD EPYC).", "a search for a fragment's poses among spectators with the learned potential PET-MAD (181 atoms): 2,994 s on 16 vCPUs (Intel Xeon).", "rev-vdW-DF2 search for a saddle and its ends in our DFT code, with the learned potential PET-MAD choosing the steps, 2 runs (181 atoms): 7,800 to 14,112 s each on 16 vCPUs (AMD EPYC, Intel Xeon).", "r²SCAN+rVV10 single point on a slab in our DFT code, with a search for lower electronic states, 2 runs (146 to 181 atoms): 307 to 502 s each on 16 vCPUs (AMD EPYC, Intel Xeon).", "optB88-vdW single point on a slab in our DFT code, with a search for lower electronic states, 2 runs (146 to 181 atoms): 131 to 168 s each on 16 vCPUs (AMD EPYC, Intel Xeon).", "RPBE single point on a slab in our DFT code, with a search for lower electronic states, 2 runs (146 to 181 atoms): 177 to 243 s each on 16 vCPUs (Intel Xeon).", "rev-vdW-DF2 relaxation of a held top in our DFT code, with the learned potential PET-MAD choosing the steps (181 atoms): 1,373 s on 16 vCPUs (Intel Xeon).", "rev-vdW-DF2 force constants of an adsorbate by finite differences in our DFT code, 6 runs (181 atoms): 2,508 to 3,791 s each on 16 vCPUs (Intel Xeon)."]}